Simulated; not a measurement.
{"formula": "SrAg7Zn5", "space_group": "Imm2", "property": "optical response and colour of a metal", "method": {"name": "r²SCAN", "program": "dft", "known_error": "In our tests on 21 metals, its reflectance near 633 nm missed the measured one by 4 percentage points in the median, but by 19 to 28 in copper, TiN and AuAl₂, and in an earlier test by 38 in VN."}, "notes": ["The spectrum is that of independent particles, without local fields or spin–orbit coupling. The free electrons' damping isn't calculated, but taken as 0.1 eV. The transitions between bands are smeared by 0.1 eV, and their lifetimes, which would smooth peaks and dips, are left out.", "A reflectance is a flat surface's at normal incidence, and the colour is that of its mirror reflection in daylight. They and ε are means over polarisations. The film is free-standing and has that mean ε, and the sunlight is AM1.5G. The sphere is far smaller than the wavelength, and a value for a range is a mean over photon energy.", "r²SCAN puts the filled d bands of Ag too high, so any transitions from them begin too low, in a true metal by some tenths of an eV.", "The lowest plasmon is taken as the first energy at which ε₁ rises through zero with an ε₂ under 2, or under 5 if that zero is sharp. The strongest peak of energy loss can lie far higher."], "structure": {"cell": {"a": 5.206, "b": 9.328, "c": 9.384}, "sites": [["Sr", "2a", 0, 0, 0], ["Ag", "2a", 0, 0, 0.3476], ["Ag", "2a", 0, 0, 0.6488], ["Ag", "2b", 0, 0.5, 0.2783], ["Ag", "4d", 0, 0.2832, 0.5057], ["Ag", "4d", 0, 0.3506, 0.0024], ["Zn", "2b", 0, 0.5, 0.7344], ["Zn", "8e", 0.2502, 0.2531, 0.754]], "relaxed_in": "r²SCAN", "starting_structure": "a calculated one from the Alexandria database"}, "values": {"unscreened_plasma_energy_of_free_electrons_eV": 5.92, "least_unscreened_plasma_energy_over_polarisations_eV": 5.73, "polarisation_of_plasmon_and_onset": "none, as they are those of the mean ε", "lowest_plasmon_eV": 7.75, "interband_onset_eV": null, "reflectance_percent": {"450 nm": 76, "550 nm": 79, "633 nm": 81, "650 nm": 82}, "permittivity_at_633_nm": {"ε1": -20, "ε2": 12}, "interband_ε2": {"0.5 eV": 108, "0.75 eV": 66, "1 eV": 42, "1.25 eV": 35, "1.5 eV": 23, "2 eV": 11, "3 eV": 4.3, "5 eV": 4.4}, "plasmonic_quality_−ε1/ε2_at_633_nm": 1.7, "colour_CIELAB": {"L*": 91, "a*": 0, "b*": 3, "C*": 3}, "sunlight_absorbed_by_an_opaque_piece_percent": 20, "daylight_through_a_10_nm_film_percent": 31, "width_of_hyperbolic_range_eV": 0.0, "absorption_of_a_small_sphere_in_water_um2_per_um3": {"400 to 700 nm": 18, "700 to 1350 nm": 2.3}, "mean_interband_ε2_from_800_to_2500_nm": 49}, "ground_state": {"method": "r²SCAN", "program": "dft", "energy_above_hull_meV_per_atom": 9, "magnetic_order": "none"}, "notes_on_the_results": {"notes": ["The free electrons' plasma energy is 5.92 eV (5.7 along a, 6.2 along b and 5.9 along c). With the transitions between bands, the lowest plasmon lies at 7.75 eV, where the mean ε₁ rises through zero and ε₂, with the free electrons' part, is 1.9. By axis, the lowest plasmons are: 7.68 eV along a, none under 8 eV (a zero at 7.46 eV is too damped) along b and 7.98 eV along c.", "Up to 8 eV, the mean ε₂ of the transitions between bands has a local peak of 4.7 at 4.7 eV. It is already over 1 at 0.3 eV, the lowest energy that is looked at, so no onset is given. A clear window, in which it stays under 1 just above the plasmon, is looked for only where the plasmon lies under 5 eV.", "At 633 nm, depending on the polarisation, it reflects 81% along a, 84% along b and 78% along c, a contrast of 6 points.", "Between 0.5 and 5 eV, a small sphere of it in water absorbs with its most prominent peak at 3.71 eV, where its cross-section for each volume is 126 μm² per μm³ and ε is −3.1 + 2.9i. The sphere's plasmon needs ε₁ near −3.5 and a small ε₂.", "From 7.47 eV to 7.97 eV, ε₁ is negative for one polarisation and positive for another. But to count as hyperbolic it has to be larger in size than ε₂ in both, and no such range is 0.05 eV wide. Within that stretch it comes nearest at 7.79 eV, where ε is 0.08 + 1.6i along a, 0.06 + 2.1i along b and −0.09 + 2.0i along c."]}, "run_times": {"this_property": ["r²SCAN single point with independent-particle optics (13 atoms, 288 k-points, 144-point k-mesh for the optics, 177 bands, k·p interpolation between the k-points): 3.1 min on 4 vCPUs (AMD EPYC)."]}}